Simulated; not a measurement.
{"formula": "ZnCrVO4", "space_group": "Imma", "property": "Raman spectrum", "method": {"name": "harmonic modes at Γ, from force constants by displacements in r²SCAN+U", "program": "The DFT code, with our own scripts for the modes and their symmetries", "known_error": "In our tests on 11 magnets with a gap, ten of them with a U, half of 62 measured Raman lines were met within 1.2%, and nine in ten within 3.8%; none of those crystals had an imaginary mode at Γ."}, "notes": ["Only a few kinds of bond are examined in naming a mode's motion, so it may also stretch others.", "The magnetic order has less symmetry than the atoms, and the modes are averaged over its domains, so any splitting that it causes is left out.", "Scattering by magnons is left out.", "A negative frequency is an imaginary one.", "Wavevectors q are in the reciprocal axes of the conventional cell.", "The remaining notes are on the crystal's structure and ground state.", "In our tests on oxides, the gap in r²SCAN with a U missed measured ones by 0.5 eV on average, and was about as often too wide as too narrow.", "r²SCAN+U can choose the wrong magnetic order, or give one to a crystal that really has none."], "caution": "Some of these results are doubtful; see the notes after them.", "values": {"lines_allowed_by_symmetry": 15, "strongest_line_cm-1": null, "strongest_line_percent_of_area": null, "strongest_line_efficiency_1e-9_per_cm_per_sr": null, "total_efficiency_1e-9_per_cm_per_sr": null, "lines": [{"frequency_cm-1": -1098, "symmetry": "B3g", "kinetic_energy_and_motion": "O 99%"}, {"frequency_cm-1": 181, "symmetry": "Ag", "kinetic_energy_and_motion": "Zn 96%"}, {"frequency_cm-1": 182, "symmetry": "B3g", "kinetic_energy_and_motion": "Zn 95%"}, {"frequency_cm-1": 184, "symmetry": "B2g", "kinetic_energy_and_motion": "Zn 96%"}, {"frequency_cm-1": 376, "symmetry": "B1g", "kinetic_energy_and_motion": "O 100%"}, {"frequency_cm-1": 407, "symmetry": "Ag", "kinetic_energy_and_motion": "O 100%"}, {"frequency_cm-1": 408, "symmetry": "B2g", "kinetic_energy_and_motion": "O 100%"}, {"frequency_cm-1": 437, "symmetry": "B1g", "kinetic_energy_and_motion": "O 100%; stretches Cr–O"}, {"frequency_cm-1": 486, "symmetry": "B3g", "kinetic_energy_and_motion": "O 97%; stretches Cr–O and Zn–O"}, {"frequency_cm-1": 489, "symmetry": "B2g", "kinetic_energy_and_motion": "O 97%; stretches Zn–O and Cr–O"}, {"frequency_cm-1": 491, "symmetry": "Ag", "kinetic_energy_and_motion": "O 97%; stretches Cr–O and Zn–O"}, {"frequency_cm-1": 579, "symmetry": "B3g", "kinetic_energy_and_motion": "O 99%"}, {"frequency_cm-1": 593, "symmetry": "B2g", "kinetic_energy_and_motion": "O 99%; stretches Cr–O"}, {"frequency_cm-1": 606, "symmetry": "Ag", "kinetic_energy_and_motion": "O 99%"}, {"frequency_cm-1": 682, "symmetry": "Ag", "kinetic_energy_and_motion": "O 100%; stretches Zn–O"}], "optical_modes_by_where_symmetry_allows_them": {"Raman": "5Ag + 2B1g + 4B2g + 4B3g", "infrared": "8B1u + 6B2u + 6B3u", "neither Raman nor infrared": "4Au"}}, "structure": {"cell": {"a": 5.93, "b": 5.894, "c": 8.392}, "sites": [["Zn", "4e", 0, 0.25, 0.6239], ["Cr", "4c", 0.25, 0.25, 0.25], ["V", "4a", 0, 0, 0], ["O", "8h", 0, 0.0234, 0.2421], ["O", "8i", 0.2299, 0.25, 0.0118]], "relaxed_in": "r²SCAN+U (U = 1 eV on Cr and 1 eV on V)", "starting_structure": "a calculated one from the Alexandria database"}, "ground_state": {"method": "r²SCAN+U", "program": "dft", "energy_above_hull_meV_per_atom": 5, "magnetic_order": "ferrimagnetic"}, "notes_on_the_results": {"notes": ["In frozen waves, with the same functional and other k-points, the mode nearest to the one at 1098i cm⁻¹ lies at 881i, so that frequency is doubtful.", "The lines' areas aren't calculated. The DFT code gives a magnet's only in a GGA, and in PBEsol without a U this one has no gap, or almost none.", "An imaginary frequency means that in r²SCAN+U the crystal would distort along that vibration. Moving the atoms along the vibration at 1098i cm⁻¹ would lower the space group to C2/m.", "Its harmonic spectrum, by frozen waves, has a mode of 1242i cm⁻¹ at the zone-boundary point q = (0, 0, 1), so the crystal may distort at 0 K, and all of this is for the undistorted structure. With a Hubbard U, so large an imaginary mode, beside unusually noisy force constants, probably means that the electrons' calculated state is itself unstable, or nearly so, to an order of charges or orbitals that its cell or symmetry leaves out. It then doesn't show that the real crystal distorts. The numbers here are for that same state, and may be far off."]}, "run_times": {"this_property": ["r²SCAN+U finite-difference Γ-point phonons with their ground state (14 atoms, 144 k-points, spin-polarised): 11 min on 16 vCPUs (AMD EPYC).", "PBEsol single point (14 atoms, 4×4×4 k-mesh, spin-polarised): 13 s on 4 vCPUs (Intel Xeon).", "Together these used 3.0 vCPU-hours."]}}